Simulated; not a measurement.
{"material": "amorphous Al₀.₈Si₀.₂O₁.₆ on SiGe₃", "family": "amorphous insulators on silicon, germanium and other cubic channels", "design": {"channel": "SiGe3", "host": "Al", "guest": "Si", "share": 0.2, "nitrogen": 0}, "what": "one periodic stack of amorphous Al₀.₈Si₀.₂O₁.₆ and SiGe₃(001), with two interfaces", "formula": "Al44Ge64O104Si35", "method": "A stack is periodic, with two abrupt interfaces on SiGe₃(001), and has no native oxide, interlayer, hydrogen or fixed charge. The insulator has just enough extra anions to take the electrons of the faces' cut bonds. The channel is an unstrained, ordered cell of eight atoms, and not a random alloy. The insulator was melted and quenched between the faces by the learned potential PET-MAD, with every mass set to 25 u, under restraints that keep the channel whole, its back bonds free of anions, the anions apart and the film unpolarised. Then r²SCAN relaxed it for up to about eight steps at one k-point, with the channel's inner planes held, and lined up the two sides by the potentials at their atoms. The insulator's edges are medians over 6 cells of the glass alone, which PET-MAD quenched and r²SCAN relaxed. They are from PBE0 with 1/ε∞ of exact exchange, in one snapshot of PET-MAD's zero-point and 300 K vibrations. The channel's edges are HSE06's at r²SCAN's lattice, with the valence edge raised as spin–orbit coupling raises r²SCAN's. The code is our DFT code, but for the channel's lattice and spin–orbit shift and the glass's ε∞, which are VASP's.", "check_against_measurements": {"summary": "This method failed its check, against internal photoemission from one group on 12 channels and photoemission from seven groups on silicon. Between channels, a change in the insulator's conduction edge over the channel's valence edge was 0.68 eV off (root mean square), where 0.5 was allowed and predicting no change gives 0.70. A change of insulator was 0.69 eV off for electrons, against 0.64, and 0.87 for holes, against 0.92. Without silica, both were about twice as far off as predicting no change. Against internal photoemission, the conduction edges of insulators other than silica lay 0.5 eV too low on silicon, on average, and 0.5 eV too high on germanium. Barriers for holes were 0.7 eV too high on average, and Al₂O₃'s and HfO₂'s on silicon 0.9 to 2.3 eV too high. Nine of the alloy channels weren't compared, SiGe among them. The channel's gap, which the barrier for electrons subtracts, is unchecked, as are the density, the permittivity and the bonds.", "properties": {}}, "caveats": ["The potential feels no long-range field, and it sets where the ions near the interface end up, and so the interface's dipole. Melting eight pairs again in r²SCAN moved their mean barriers by up to 0.7 eV, and the standard errors leave that out.", "A stack has a gap if r²SCAN gives it over 0.3 eV at its one k-point. The others are averaged in, and the mean is unsound if they are the majority.", "By our own rule, a cell is partly crystallised if its cations' strongest Bragg peak is over half a perfect crystal's. Glassy ones have 0.15 to 0.4 of it, and some lie between.", "The hybrid's gaps of these glasses can miss those of real films by about 2 eV either way. Silica's is 9.9 eV against a measured 8.9 (Afanas'ev and Stesmans, 2000)."], "this_stack": {"electron_barrier_ev": 3.391, "hole_barrier_ev": 3.326, "r2scan_gap_at_one_k_point_ev": 0.54}, "mean_of_all_stacks": {"electron_barrier_ev": 2.854, "hole_barrier_ev": 3.862, "percent_with_a_gap": 100.0}, "partly_crystallised": false, "strongest_bragg_peak_of_the_cations": 0.199, "mean_atom_of_the_channel_faces": {"bonds_to_insulator_anions": 2.0, "bonds_to_insulator_cations": 0.0, "bonds_along_the_face": 0.0, "share_with_under_four_bonds": 0.062}, "largest_force_left_ev_angstrom": 0.068, "quench_ps": 13.8, "structure_from_learned_potential": {"lattice_angstrom": [[11.229, 0.0, 0.0], [0.0, 11.229, 0.0], [0.0, 0.0, 31.749]], "sites_fractional": [["Ge", 0.9801, 0.9767, 0.4397], ["Ge", 0.302, 0.2543, 0.4398], ["Ge", 0.9876, 0.4698, 0.4366], ["Ge", 0.2466, 0.7655, 0.452], ["Ge", 0.5461, 0.0249, 0.4332], ["Ge", 0.7697, 0.2545, 0.4451], ["Ge", 0.487, 0.4888, 0.4467], ["Ge", 0.7939, 0.7462, 0.4394], ["Ge", 0.3976, 0.1255, 0.3893], ["Ge", 0.3745, 0.634, 0.404], ["Ge", 0.8756, 0.1225, 0.3968], ["Ge", 0.89, 0.6141, 0.3909], ["Si", 0.1432, 0.365, 0.4005], ["Si", 0.1295, 0.8748, 0.3988], ["Si", 0.6343, 0.3806, 0.402], ["Si", 0.6455, 0.8663, 0.3983], ["Si", 0.2522, 0.9996, 0.3548], ["Si", 0.2524, 0.504, 0.3573], ["Si", 0.7518, 0.9985, 0.3537], ["Si", 0.748, 0.4982, 0.354], ["Ge", 0.0074, 0.251, 0.3555], ["Ge", 0.009, 0.7555, 0.3525], ["Ge", 0.5156, 0.2646, 0.3519], ["Ge", 0.5038, 0.7517, 0.3566], ["Ge", 0.1264, 0.1236, 0.3095], ["Ge", 0.3736, 0.3764, 0.3095], ["Ge", 0.1264, 0.6236, 0.3095], ["Ge", 0.3736, 0.8764, 0.3095], ["Ge", 0.6264, 0.1236, 0.3095], ["Ge", 0.8736, 0.3764, 0.3095], ["Ge", 0.6264, 0.6236, 0.3095], ["Ge", 0.8736, 0.8764, 0.3095], ["Ge", 0.0014, 0.9986, 0.2643], ["Ge", 0.2486, 0.2514, 0.2643], ["Ge", 0.0014, 0.4986, 0.2643], ["Ge", 0.2486, 0.7514, 0.2643], ["Ge", 0.5014, 0.9986, 0.2643], ["Ge", 0.7486, 0.2514, 0.2643], ["Ge", 0.5014, 0.4986, 0.2643], ["Ge", 0.7486, 0.7514, 0.2643], ["Ge", 0.3736, 0.1236, 0.2201], ["Ge", 0.3736, 0.6236, 0.2201], ["Ge", 0.8736, 0.1236, 0.2201], ["Ge", 0.8736, 0.6236, 0.2201], ["Si", 0.1264, 0.3764, 0.2201], ["Si", 0.1264, 0.8764, 0.2201], ["Si", 0.6264, 0.3764, 0.2201], ["Si", 0.6264, 0.8764, 0.2201], ["Si", 0.2486, 0.9986, 0.1768], ["Si", 0.2486, 0.4986, 0.1768], ["Si", 0.7486, 0.9986, 0.1768], ["Si", 0.7486, 0.4986, 0.1768], ["Ge", 0.0014, 0.2514, 0.1768], ["Ge", 0.0014, 0.7514, 0.1768], ["Ge", 0.5014, 0.2514, 0.1768], ["Ge", 0.5014, 0.7514, 0.1768], ["Ge", 0.1264, 0.1236, 0.1326], ["Ge", 0.3736, 0.3764, 0.1326], ["Ge", 0.1264, 0.6236, 0.1326], ["Ge", 0.3736, 0.8764, 0.1326], ["Ge", 0.6264, 0.1236, 0.1326], ["Ge", 0.8736, 0.3764, 0.1326], ["Ge", 0.6264, 0.6236, 0.1326], ["Ge", 0.8736, 0.8764, 0.1326], ["Ge", 0.0, 0.0063, 0.0864], ["Ge", 0.244, 0.2476, 0.0852], ["Ge", 0.0041, 0.4981, 0.0908], ["Ge", 0.2491, 0.7518, 0.0877], ["Ge", 0.5011, 0.0026, 0.0846], ["Ge", 0.7475, 0.2501, 0.0869], ["Ge", 0.4965, 0.5053, 0.0888], ["Ge", 0.7442, 0.7596, 0.086], ["Ge", 0.3678, 0.1212, 0.038], ["Ge", 0.3734, 0.6274, 0.0429], ["Ge", 0.8749, 0.1306, 0.0401], ["Ge", 0.8794, 0.6244, 0.0493], ["Si", 0.1142, 0.3777, 0.0443], ["Si", 0.1345, 0.8877, 0.045], ["Si", 0.6189, 0.3807, 0.0472], ["Si", 0.6311, 0.8898, 0.0377], ["Si", 0.2738, 0.9659, 0.9955], ["Si", 0.25, 0.4891, 0.0062], ["Si", 0.7407, 0.0348, 0.9939], ["Si", 0.7547, 0.4968, 0.0103], ["Ge", 0.9585, 0.2965, 0.9943], ["Ge", 0.0066, 0.757, 0.0095], ["Ge", 0.4669, 0.291, 0.0016], ["Ge", 0.4911, 0.7647, 0.9977], ["O", 0.0107, 0.0437, 0.4874], ["O", 0.657, 0.9591, 0.7745], ["Si", 0.3915, 0.294, 0.9054], ["Al", 0.0346, 0.2511, 0.8902], ["O", 0.867, 0.851, 0.8002], ["O", 0.7318, 0.5704, 0.7822], ["O", 0.1045, 0.2231, 0.752], ["O", 0.343, 0.0326, 0.5448], ["Al", 0.4157, 0.347, 0.6473], ["O", 0.8839, 0.2832, 0.7094], ["O", 0.9722, 0.1319, 0.5652], ["O", 0.6814, 0.4263, 0.7143], ["O", 0.279, 0.4215, 0.6315], ["O", 0.1598, 0.6634, 0.7527], ["Al", 0.9979, 0.91, 0.7752], ["O", 0.9815, 0.6646, 0.5504], ["Al", 0.2111, 0.72, 0.8024], ["Al", 0.5888, 0.1033, 0.7856], ["O", 0.8548, 0.4151, 0.8576], ["Al", 0.632, 0.2031, 0.9333], ["O", 0.6694, 0.1595, 0.9852], ["O", 0.7152, 0.9402, 0.8655], ["Al", 0.7194, 0.894, 0.5604], ["Al", 0.6149, 0.2011, 0.6158], ["Al", 0.1583, 0.5028, 0.6574], ["O", 0.469, 0.9975, 0.7245], ["O", 0.3271, 0.4194, 0.8997], ["O", 0.3075, 0.3005, 0.5438], ["Al", 0.2335, 0.3818, 0.5786], ["O", 0.1884, 0.0824, 0.5999], ["O", 0.0034, 0.5444, 0.4859], ["O", 0.7412, 0.5443, 0.5539], ["O", 0.2694, 0.5791, 0.8222], ["O", 0.6893, 0.6089, 0.9884], ["Al", 0.346, 0.9502, 0.8205], ["Al", 0.2867, 0.6583, 0.7177], ["O", 0.455, 0.2558, 0.8616], ["Al", 0.5851, 0.8779, 0.7329], ["O", 0.278, 0.1339, 0.4757], ["O", 0.3362, 0.804, 0.8046], ["Al", 0.8409, 0.4822, 0.8018], ["O", 0.6482, 0.7405, 0.8278], ["Al", 0.2257, 0.4809, 0.8652], ["O", 0.0948, 0.38, 0.8645], ["O", 0.125, 0.5931, 0.8855], ["O", 0.4642, 0.9688, 0.4758], ["O", 0.7776, 0.2229, 0.5036], ["O", 0.5336, 0.5638, 0.4929], ["O", 0.6769, 0.5306, 0.9136], ["Si", 0.3817, 0.2501, 0.8161], ["O", 0.5336, 0.7153, 0.9465], ["Al", 0.1076, 0.6028, 0.5239], ["O", 0.6563, 0.7434, 0.5596], ["O", 0.39, 0.3697, 0.4624], ["O", 0.8697, 0.3806, 0.4545], ["Si", 0.3797, 0.5197, 0.7912], ["O", 0.2632, 0.0037, 0.7719], ["O", 0.6466, 0.1748, 0.7367], ["O", 0.7616, 0.7491, 0.9249], ["O", 0.2964, 0.8383, 0.6082], ["Si", 0.6875, 0.9875, 0.6541], ["Si", 0.6644, 0.6532, 0.9387], ["O", 0.2098, 0.965, 0.6823], ["O", 0.011, 0.5152, 0.6332], ["Si", 0.6157, 0.6503, 0.7898], ["Al", 0.2352, 0.9473, 0.5779], ["Si", 0.0713, 0.1584, 0.6043], ["O", 0.1698, 0.552, 0.9715], ["O", 0.2107, 0.004, 0.9523], ["Al", 0.849, 0.2534, 0.5581], ["Al", 0.866, 0.2117, 0.6588], ["O", 0.0029, 0.278, 0.9426], ["O", 0.9401, 0.8897, 0.8786], ["O", 0.8771, 0.894, 0.5604], ["Al", 0.0531, 0.9765, 0.6749], ["O", 0.5791, 0.0913, 0.6555], ["Al", 0.9501, 0.7681, 0.8378], ["Al", 0.4047, 0.1906, 0.5555], ["O", 0.1014, 0.1043, 0.8906], ["O", 0.2868, 0.9733, 0.872], ["O", 0.7744, 0.6539, 0.4862], ["Si", 0.6577, 0.435, 0.665], ["Al", 0.6489, 0.6303, 0.519], ["Al", 0.5957, 0.0441, 0.8645], ["O", 0.0172, 0.1257, 0.6513], ["O", 0.8929, 0.8542, 0.4595], ["O", 0.7081, 0.1806, 0.5711], ["O", 0.4995, 0.2942, 0.9433], ["O", 0.2572, 0.1823, 0.8242], ["O", 0.3337, 0.7998, 0.7052], ["Al", 0.0402, 0.5704, 0.7366], ["O", 0.5264, 0.1792, 0.5233], ["Al", 0.9878, 0.0347, 0.8589], ["Al", 0.7978, 0.4336, 0.9139], ["O", 0.7321, 0.288, 0.9034], ["Al", 0.0652, 0.6044, 0.9365], ["O", 0.3728, 0.8667, 0.9858], ["O", 0.8053, 0.981, 0.9531], ["Al", 0.8002, 0.889, 0.9087], ["Si", 0.3363, 0.0106, 0.4935], ["Al", 0.9819, 0.7974, 0.5881], ["Al", 0.7338, 0.6451, 0.5971], ["Al", 0.9982, 0.4115, 0.5915], ["O", 0.7429, 0.5461, 0.6439], ["Al", 0.8795, 0.5513, 0.5233], ["O", 0.9984, 0.9466, 0.7242], ["O", 0.5687, 0.0765, 0.9151], ["O", 0.8029, 0.0712, 0.6586], ["O", 0.8619, 0.7153, 0.6175], ["O", 0.8247, 0.4004, 0.9791], ["Al", 0.3163, 0.9485, 0.7228], ["Si", 0.6595, 0.1323, 0.5168], ["Al", 0.5151, 0.1456, 0.7047], ["O", 0.2132, 0.646, 0.668], ["Al", 0.7829, 0.2607, 0.8452], ["O", 0.9143, 0.1771, 0.8621], ["Al", 0.7417, 0.3014, 0.7389], ["O", 0.5738, 0.7317, 0.7501], ["Si", 0.2364, 0.0631, 0.9058], ["O", 0.6864, 0.992, 0.5207], ["O", 0.0962, 0.8938, 0.5574], ["O", 0.4905, 0.0104, 0.8259], ["Al", 0.1629, 0.1217, 0.7852], ["O", 0.9364, 0.6395, 0.7066], ["O", 0.3466, 0.3913, 0.9916], ["O", 0.2113, 0.6646, 0.4915], ["O", 0.0585, 0.8467, 0.6388], ["O", 0.0816, 0.8043, 0.8111], ["O", 0.9367, 0.5207, 0.9217], ["O", 0.3438, 0.3875, 0.8072], ["O", 0.1389, 0.4941, 0.562], ["O", 0.0264, 0.7444, 0.9561], ["O", 0.4635, 0.1997, 0.7796], ["O", 0.2543, 0.8947, 0.4854], ["O", 0.0409, 0.0346, 0.8074], ["O", 0.9746, 0.4596, 0.7702], ["Al", 0.0197, 0.3358, 0.7347], ["O", 0.9134, 0.401, 0.5449], ["O", 0.697, 0.3001, 0.6482], ["O", 0.5082, 0.561, 0.8063], ["Al", 0.9898, 0.5057, 0.8687], ["O", 0.9312, 0.6146, 0.8345], ["O", 0.3001, 0.1884, 0.9186], ["Al", 0.7162, 0.8708, 0.8145], ["O", 0.4189, 0.2543, 0.6898], ["O", 0.106, 0.4476, 0.7063], ["Al", 0.8953, 0.6081, 0.657], ["O", 0.1101, 0.2981, 0.5993], ["O", 0.3613, 0.5448, 0.7423], ["O", 0.7847, 0.3278, 0.792], ["O", 0.8948, 0.2973, 0.6123], ["Al", 0.2243, 0.8136, 0.6548], ["O", 0.6445, 0.1283, 0.4583], ["O", 0.5257, 0.4586, 0.6481], ["O", 0.4668, 0.2461, 0.6043], ["O", 0.6723, 0.1517, 0.8317], ["O", 0.671, 0.8875, 0.6887], ["Al", 0.9849, 0.9898, 0.5372], ["O", 0.671, 0.9337, 0.6086]]}, "structure_after_r2scan": {"lattice_angstrom": [[11.229, 0.0, 0.0], [0.0, 11.229, 0.0], [0.0, 0.0, 31.749]], "sites_fractional": [["Ge", 0.9766, 0.9717, 0.4389], ["Ge", 0.2971, 0.249, 0.4384], ["Ge", 0.9813, 0.4647, 0.436], ["Ge", 0.2383, 0.7588, 0.4508], ["Ge", 0.5378, 0.0189, 0.4329], ["Ge", 0.7612, 0.2499, 0.444], ["Ge", 0.4823, 0.4832, 0.4444], ["Ge", 0.7898, 0.742, 0.4382], ["Ge", 0.3936, 0.1216, 0.3885], ["Ge", 0.371, 0.6305, 0.4034], ["Ge", 0.8715, 0.1182, 0.3973], ["Ge", 0.8868, 0.6103, 0.3902], ["Si", 0.1388, 0.3611, 0.4011], ["Si", 0.1255, 0.8715, 0.3985], ["Si", 0.6301, 0.3767, 0.4016], ["Si", 0.6413, 0.8636, 0.3984], ["Si", 0.2494, 0.9963, 0.354], ["Si", 0.2485, 0.5009, 0.357], ["Si", 0.7491, 0.9961, 0.3533], ["Si", 0.7449, 0.4948, 0.3533], ["Ge", 0.0034, 0.2481, 0.3553], ["Ge", 0.0056, 0.7533, 0.3518], ["Ge", 0.5129, 0.2619, 0.3514], ["Ge", 0.501, 0.7494, 0.3559], ["Ge", 0.1264, 0.1236, 0.3095], ["Ge", 0.3736, 0.3764, 0.3095], ["Ge", 0.1264, 0.6236, 0.3095], ["Ge", 0.3736, 0.8764, 0.3095], ["Ge", 0.6264, 0.1236, 0.3095], ["Ge", 0.8736, 0.3764, 0.3095], ["Ge", 0.6264, 0.6236, 0.3095], ["Ge", 0.8736, 0.8764, 0.3095], ["Ge", 0.0014, 0.9986, 0.2643], ["Ge", 0.2486, 0.2514, 0.2643], ["Ge", 0.0014, 0.4986, 0.2643], ["Ge", 0.2486, 0.7514, 0.2643], ["Ge", 0.5014, 0.9986, 0.2643], ["Ge", 0.7486, 0.2514, 0.2643], ["Ge", 0.5014, 0.4986, 0.2643], ["Ge", 0.7486, 0.7514, 0.2643], ["Ge", 0.3736, 0.1236, 0.2201], ["Ge", 0.3736, 0.6236, 0.2201], ["Ge", 0.8736, 0.1236, 0.2201], ["Ge", 0.8736, 0.6236, 0.2201], ["Si", 0.1264, 0.3764, 0.2201], ["Si", 0.1264, 0.8764, 0.2201], ["Si", 0.6264, 0.3764, 0.2201], ["Si", 0.6264, 0.8764, 0.2201], ["Si", 0.2486, 0.9986, 0.1768], ["Si", 0.2486, 0.4986, 0.1768], ["Si", 0.7486, 0.9986, 0.1768], ["Si", 0.7486, 0.4986, 0.1768], ["Ge", 0.0014, 0.2514, 0.1768], ["Ge", 0.0014, 0.7514, 0.1768], ["Ge", 0.5014, 0.2514, 0.1768], ["Ge", 0.5014, 0.7514, 0.1768], ["Ge", 0.1264, 0.1236, 0.1326], ["Ge", 0.3736, 0.3764, 0.1326], ["Ge", 0.1264, 0.6236, 0.1326], ["Ge", 0.3736, 0.8764, 0.1326], ["Ge", 0.6264, 0.1236, 0.1326], ["Ge", 0.8736, 0.3764, 0.1326], ["Ge", 0.6264, 0.6236, 0.1326], ["Ge", 0.8736, 0.8764, 0.1326], ["Ge", 0.9984, 0.0076, 0.0863], ["Ge", 0.2421, 0.2472, 0.0851], ["Ge", 0.0037, 0.4979, 0.0913], ["Ge", 0.2481, 0.7517, 0.0879], ["Ge", 0.499, 0.0031, 0.0842], ["Ge", 0.745, 0.2504, 0.0864], ["Ge", 0.4939, 0.5061, 0.0884], ["Ge", 0.7435, 0.7595, 0.0863], ["Ge", 0.3636, 0.1209, 0.0368], ["Ge", 0.3671, 0.6256, 0.0418], ["Ge", 0.8694, 0.1279, 0.039], ["Ge", 0.8746, 0.619, 0.0497], ["Si", 0.1095, 0.3753, 0.0443], ["Si", 0.1319, 0.8861, 0.0445], ["Si", 0.6132, 0.3792, 0.0459], ["Si", 0.6266, 0.8858, 0.0375], ["Si", 0.2695, 0.9649, 0.9947], ["Si", 0.2412, 0.4876, 0.0055], ["Si", 0.732, 0.0308, 0.9937], ["Si", 0.7501, 0.4942, 0.0095], ["Ge", 0.9531, 0.2929, 0.9939], ["Ge", 0.0036, 0.7503, 0.0101], ["Ge", 0.4575, 0.2922, 0.0004], ["Ge", 0.4846, 0.764, 0.9977], ["O", 0.0006, 0.0403, 0.4869], ["O", 0.6437, 0.9533, 0.7731], ["Si", 0.3792, 0.2891, 0.9036], ["Al", 0.0216, 0.2456, 0.8892], ["O", 0.8513, 0.8441, 0.7993], ["O", 0.714, 0.5627, 0.7822], ["O", 0.0882, 0.2151, 0.7509], ["O", 0.3302, 0.0268, 0.5438], ["Al", 0.4006, 0.3411, 0.6466], ["O", 0.8683, 0.2757, 0.7085], ["O", 0.9569, 0.127, 0.564], ["O", 0.6682, 0.4202, 0.7131], ["O", 0.2641, 0.415, 0.6308], ["O", 0.1422, 0.6553, 0.7518], ["Al", 0.9822, 0.9032, 0.7743], ["O", 0.9709, 0.6606, 0.5494], ["Al", 0.194, 0.7116, 0.8016], ["Al", 0.575, 0.0962, 0.7847], ["O", 0.8403, 0.4092, 0.8571], ["Al", 0.6187, 0.196, 0.9326], ["O", 0.6589, 0.1536, 0.9841], ["O", 0.7012, 0.9354, 0.8645], ["Al", 0.7059, 0.8908, 0.5594], ["Al", 0.6, 0.1965, 0.6148], ["Al", 0.1433, 0.4962, 0.6565], ["O", 0.454, 0.9899, 0.7229], ["O", 0.3148, 0.4147, 0.8978], ["O", 0.293, 0.2948, 0.5424], ["Al", 0.2199, 0.3755, 0.5777], ["O", 0.1722, 0.0782, 0.5978], ["O", 0.9942, 0.5404, 0.4851], ["O", 0.7302, 0.5404, 0.5522], ["O", 0.2519, 0.5687, 0.8208], ["O", 0.6895, 0.6075, 0.9867], ["Al", 0.332, 0.9413, 0.8199], ["Al", 0.2682, 0.6532, 0.7165], ["O", 0.4403, 0.2499, 0.8595], ["Al", 0.5716, 0.8723, 0.7316], ["O", 0.2702, 0.1283, 0.4742], ["O", 0.319, 0.7951, 0.8045], ["Al", 0.8248, 0.4757, 0.8013], ["O", 0.6326, 0.7357, 0.8272], ["Al", 0.2095, 0.4775, 0.8654], ["O", 0.0801, 0.3759, 0.864], ["O", 0.1097, 0.5896, 0.885], ["O", 0.4536, 0.9609, 0.4747], ["O", 0.7651, 0.2208, 0.5026], ["O", 0.527, 0.56, 0.4902], ["O", 0.6627, 0.5222, 0.9137], ["Si", 0.3667, 0.243, 0.814], ["O", 0.525, 0.71, 0.9468], ["Al", 0.0977, 0.599, 0.5232], ["O", 0.6453, 0.7394, 0.558], ["O", 0.386, 0.3642, 0.4604], ["O", 0.8594, 0.3786, 0.4523], ["Si", 0.3644, 0.5138, 0.7896], ["O", 0.2489, 0.997, 0.7714], ["O", 0.6314, 0.1692, 0.7359], ["O", 0.75, 0.7416, 0.921], ["O", 0.2821, 0.8349, 0.6077], ["Si", 0.6704, 0.9831, 0.6525], ["Si", 0.6547, 0.6473, 0.9376], ["O", 0.1949, 0.9636, 0.681], ["O", 0.9963, 0.5101, 0.6321], ["Si", 0.5995, 0.6453, 0.7894], ["Al", 0.221, 0.9429, 0.5771], ["Si", 0.055, 0.1538, 0.6033], ["O", 0.1575, 0.5487, 0.971], ["O", 0.2018, 0.9997, 0.9518], ["Al", 0.8352, 0.2497, 0.5571], ["Al", 0.8498, 0.2065, 0.6575], ["O", 0.9936, 0.273, 0.9419], ["O", 0.9263, 0.8847, 0.8775], ["O", 0.8635, 0.8898, 0.5598], ["Al", 0.0382, 0.9715, 0.6741], ["O", 0.5635, 0.0877, 0.6547], ["Al", 0.9342, 0.7619, 0.8372], ["Al", 0.3905, 0.1854, 0.5544], ["O", 0.0877, 0.0984, 0.89], ["O", 0.2725, 0.9691, 0.8709], ["O", 0.7664, 0.65, 0.4848], ["Si", 0.6438, 0.4293, 0.6638], ["Al", 0.6397, 0.6271, 0.5174], ["Al", 0.5803, 0.0378, 0.8639], ["O", 0.0017, 0.1203, 0.6503], ["O", 0.8909, 0.8474, 0.4581], ["O", 0.6927, 0.1783, 0.5696], ["O", 0.4872, 0.2893, 0.9414], ["O", 0.2403, 0.1794, 0.8229], ["O", 0.3132, 0.7952, 0.7042], ["Al", 0.0223, 0.5632, 0.7357], ["O", 0.5116, 0.1724, 0.5219], ["Al", 0.9744, 0.0293, 0.858], ["Al", 0.7844, 0.4266, 0.9134], ["O", 0.7197, 0.2807, 0.9028], ["Al", 0.0507, 0.6001, 0.9363], ["O", 0.3717, 0.8701, 0.9838], ["O", 0.7925, 0.975, 0.9522], ["Al", 0.7866, 0.8839, 0.9075], ["Si", 0.3261, 0.0048, 0.4925], ["Al", 0.9687, 0.7924, 0.5872], ["Al", 0.7208, 0.6396, 0.5957], ["Al", 0.9844, 0.4067, 0.5904], ["O", 0.7288, 0.5394, 0.6421], ["Al", 0.8696, 0.5476, 0.5223], ["O", 0.9837, 0.9385, 0.7232], ["O", 0.5527, 0.071, 0.9143], ["O", 0.7868, 0.0658, 0.6556], ["O", 0.8482, 0.7096, 0.6162], ["O", 0.8182, 0.395, 0.9788], ["Al", 0.3003, 0.9442, 0.7216], ["Si", 0.6466, 0.1294, 0.516], ["Al", 0.4989, 0.1399, 0.7045], ["O", 0.1964, 0.6401, 0.6666], ["Al", 0.768, 0.2541, 0.8446], ["O", 0.9013, 0.1719, 0.8609], ["Al", 0.7269, 0.2952, 0.7381], ["O", 0.5596, 0.727, 0.7494], ["Si", 0.2234, 0.0587, 0.9051], ["O", 0.6764, 0.9892, 0.5191], ["O", 0.0829, 0.8879, 0.5561], ["O", 0.477, 0.0006, 0.8251], ["Al", 0.1479, 0.1152, 0.7843], ["O", 0.9189, 0.6323, 0.7056], ["O", 0.3385, 0.3919, 0.989], ["O", 0.2036, 0.6575, 0.4902], ["O", 0.0442, 0.8424, 0.6378], ["O", 0.0652, 0.7968, 0.81], ["O", 0.9225, 0.5162, 0.9212], ["O", 0.335, 0.3789, 0.8024], ["O", 0.1269, 0.489, 0.561], ["O", 0.0126, 0.74, 0.9563], ["O", 0.4465, 0.1864, 0.7779], ["O", 0.2432, 0.8902, 0.4833], ["O", 0.0264, 0.0275, 0.8064], ["O", 0.9574, 0.4522, 0.7692], ["Al", 0.0037, 0.3285, 0.7339], ["O", 0.9008, 0.3966, 0.5436], ["O", 0.6838, 0.295, 0.6467], ["O", 0.4906, 0.5586, 0.8058], ["Al", 0.9741, 0.5011, 0.8681], ["O", 0.9154, 0.6084, 0.8335], ["O", 0.2869, 0.1847, 0.9172], ["Al", 0.7009, 0.8654, 0.8137], ["O", 0.4027, 0.2478, 0.6888], ["O", 0.089, 0.4408, 0.7052], ["Al", 0.8802, 0.6023, 0.6558], ["O", 0.0958, 0.2931, 0.5981], ["O", 0.347, 0.5429, 0.7409], ["O", 0.7688, 0.3212, 0.7914], ["O", 0.8815, 0.2917, 0.6112], ["Al", 0.2092, 0.8098, 0.6542], ["O", 0.6321, 0.1273, 0.4574], ["O", 0.5112, 0.4518, 0.6472], ["O", 0.4523, 0.2415, 0.6031], ["O", 0.6566, 0.1458, 0.831], ["O", 0.6561, 0.8828, 0.687], ["Al", 0.9719, 0.9848, 0.5364], ["O", 0.6506, 0.9316, 0.6065]]}, "definitions": "The barrier for holes is the channel's valence edge less the insulator's, and that for electrons is the insulator's conduction edge less the channel's. By our own rule, the glass's valence edge passes over one filled level for every 20 anions, which in oxides usually puts it 0.2 to 0.7 eV under the highest, and with nitrogen can put it further. Its conduction edge passes over up to as many empty levels that are spread over fewer than ten atoms.", "run_times": ["r²SCAN and HSE06 on the channel's crystal in our DFT code (8 atoms): 227 s on 16 vCPUs (AMD EPYC).", "melt, quench and vibrations of the glass with PET-MAD, 6 runs (117 atoms): 1,820 to 1,961 s each on 4 vCPUs (AMD EPYC).", "r²SCAN relaxation of the glass in our DFT code, 6 runs (117 atoms): 81 to 266 s each on 16 vCPUs (AMD EPYC).", "levels of the glass in our DFT code, once with HSE06 and twice with dielectric-dependent PBE0, 6 runs (117 atoms): 115 to 319 s each on 16 vCPUs (AMD EPYC).", "melt and quench of the insulator on the channel with PET-MAD, 10 runs (247 atoms): 513 to 1,923 s each on 16 vCPUs (AMD EPYC, Intel Xeon).", "r²SCAN relaxation of the stack in our DFT code, 10 runs (247 atoms): 156 to 688 s each on 16 vCPUs (AMD EPYC, Intel Xeon)."]}